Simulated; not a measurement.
{"formula": "Na2SiO3", "space_group": "Cmc2_1", "property": "second-order optical susceptibility", "method": {"name": "r²SCAN perturbation theory to third order, for the electrons at low frequency with the ions held", "program": "The DFT code for the response for the crystal's structure, with our own scripts for the figures over directions", "known_error": "In our tests on 17 crystals with gaps over 1.5 eV in r²SCAN, a main entry was typically 15% from the one measured with infrared light and at worst 3 times it, in NaNO₂, and small entries were far rougher."}, "notes": ["The response has local fields but no excitons, and keeps r²SCAN's own gap, which is about 4.6 eV on its k-mesh, though a mesh can miss the band edges.", "d is half of χ⁽²⁾, in Voigt's notation with x, y and z along a, b and c. Symmetry, and Kleinman's at low frequency, gives the entries that aren't listed, and all change sign in the inverted crystal.", "A powder's d is Kurtz and Perry's root mean square over orientations, which ignores phase matching. The largest d is a size, without its sign.", "Miller's ratio is the powder's d over the cube of the mean linear susceptibility.", "The remaining notes are on the crystal's structure and ground state.", "The gap in r²SCAN is typically 20 to 30% too narrow, by our tests."], "values": {"powder_d_pm_per_V": 0.08, "largest_d_with_pump_and_harmonic_polarised_alike_pm_per_V": 0.16, "light_polarised_for_that_d": "along c", "d_pm_per_V": {"d33": -0.16, "d31": 0.07, "d32": 0.04}, "refractive_indices_for_light_polarised": {"along a": 1.523, "along b": 1.53, "along c": 1.537}, "miller_ratio_pm_per_V": 0.032}, "measured": ["Measured: refractive index 1.52 (298 K, solid).", "Measured: refractive index 1.52 (orthorhombic, single listed value).", "Measured: refractive index 1.52 (at 589 nm)."], "structure": {"cell": {"a": 10.514, "b": 6.064, "c": 4.795}, "sites": [["Na", "8b", 0.1654, 0.1616, 0], ["Si", "4a", 0, 0.3418, 0.4611], ["O", "4a", 0, 0.4138, 0.1223], ["O", "8b", 0.1299, 0.2116, 0.5179]], "relaxed_in": "r²SCAN", "starting_structure": "a measured one from the Crystallography Open Database"}, "ground_state": {"method": "r²SCAN", "program": "dft", "energy_above_hull_meV_per_atom": 0, "magnetic_order": "none"}, "notes_on_the_results": {"notes": ["The structure was relaxed with older ones."]}, "run_times": {"this_property": ["r²SCAN DFPT Raman tensors and χ⁽²⁾ with their ground state (12 atoms, 36 k-points, further k-points of its own for the field's response): 34 s on 16 vCPUs (Intel Xeon)."]}}